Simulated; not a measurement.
{"formula": "CH6F6N3P", "space_group": "R-3m", "property": "relaxed structure and formation energy", "method": {"name": "r²SCAN+rVV10", "program": "dft", "known_error": "On molecular and organic crystals with hydrogen in our tests, none with a Hubbard U, it put 14 formation energies 0.1 eV per atom below their measured enthalpies, and made volumes 5% too small, on average. Its competing phases and elements may have used any of our builds. Put on one zero, their energies agreed within 0.13 meV per atom in nine of ten, but about one magnetic run in fifty ended in another state."}, "notes": ["The hull is built from a list of measured and predicted phases of these elements, in the same method. Most of those were relaxed by a learned potential and then loosely by DFT, which in a few left the potential's cell as it was.", "The formation energy leaves out zero-point energy, which matters with so much hydrogen, and in our tests those of compounds rich in N–H bonds lay 0.06 to 0.19 eV per atom below their measured enthalpies.", "The cohesive energy is relative to free atoms, and not to free molecules.", "The groups are judged by their atoms' distances, and leave out bonds to metals.", "A label such as P1 counts that element's sites, in the structure's order.", "The formation energy is relative to graphite, H₂ molecules, black P (measured enthalpies usually start from red P or else from white P, which lies higher), N₂ molecules and F₂ molecules.", "Our list of phases has no other structure of this formula, so none was compared.", "In a crystal of molecules, the gap in r²SCAN+rVV10 was typically 35 to 45% narrower than by G₀W₀ in our tests."], "structure": {"cell": {"a": 8.157, "c": 15.672}, "sites": [["C", "6c", 0, 0, 0.2473], ["H", "36i", 0.0248, 0.2613, 0.7519], ["P", "3a", 0, 0, 0], ["P", "3b", 0, 0, 0.5], ["N", "18h", 0.094, 0.906, 0.7528], ["F", "18h", 0.0934, 0.9066, 0.4404], ["F", "18h", 0.0936, 0.9064, 0.0596]], "relaxed_in": "r²SCAN+rVV10", "before_relaxation": {"source": "a measured one from the Crystallography Open Database", "space_group": "R-3m", "cell": {"a": 8.294, "c": 17.031}, "sites": [["C", "6c", 0, 0, 0.2457], ["H", "36i", 0.02, 0.224, 0.75], ["P", "3a", 0, 0, 0], ["P", "3b", 0, 0, 0.5], ["N", "18h", 0.0915, 0.9085, 0.755], ["F", "18h", 0.0903, 0.9097, 0.4464], ["F", "18h", 0.0909, 0.9091, 0.0538]]}}, "values": {"formation_energy_eV_per_atom": -1.474, "energy_above_hull_meV_per_atom": 0, "cohesive_energy_eV_per_atom": 4.12, "band_gap_eV": 5.95, "gap_is_direct": false, "least_direct_gap_eV": 6.0, "density_g_per_cm3": 2.26, "volume_Å3_per_atom": 8.85, "magnetic_order": "none", "covalent_groups_of_non_metals_per_formula_unit": {"CH6N3": 1, "PF6": 1}, "dimensions_of_bonding": 0, "is_polar": false, "nearest_neighbours_Å": {"H–N": 1.01, "C–N": 1.33, "P–F": 1.62}, "neighbours": {"C": "3 N at 1.33 Å", "H": "1 N at 1.01 Å, facing 1 F at 2.11 Å (N–H···F 144°)", "P1 and P2": "6 F at 1.62 Å", "N": "2 H at 1.01 Å (118° apart) and 1 C at 1.33 Å", "F1 and F2": "1 P at 1.62 Å"}, "lowest_mixture_of_other_formulas": [{"formula": "PNH3F5", "space_group": "P2_1/c", "share_of_atoms": 0.588, "formation_energy_eV_per_atom": -1.989, "structure_is_from": "the Materials Project"}, {"formula": "NH4HF2", "space_group": "Pmna", "share_of_atoms": 0.157, "formation_energy_eV_per_atom": -1.183, "structure_is_from": "the Materials Project"}, {"formula": "NH4F", "space_group": "P-43m", "share_of_atoms": 0.118, "formation_energy_eV_per_atom": -0.962, "structure_is_from": "our own calculations"}, {"formula": "N2", "space_group": "P4_2/mnm", "share_of_atoms": 0.078, "formation_energy_eV_per_atom": -0.047, "structure_is_from": "the Materials Project"}, {"formula": "C", "share_of_atoms": 0.059}], "energy_above_that_mixture_meV_per_atom": -2}, "measured": ["Measured at an unlisted temperature: a = 8.294 Å and c = 17.031 Å (Grottel et al., Journal of Physics: Condensed Matter 1, 7069, 1989; COD 1530029). The relaxed volume is 11.0% smaller. In the measured cell, the relaxed fractional coordinates put every atom but H within 0.12 Å of its measured place, and every H within 0.30 Å. A measured place of H is often rough, above all where it was found with X-rays, which hardly see H and put it too near the atom that it is bonded to.", "Measured: volume 9.95 Å³/atom (diffraction)."], "notes_on_the_results": {"notes": ["DFT reaches this structure both by itself and after a learned potential has taken the relaxation's first steps. No distortion of lower symmetry was looked for, except any that an order of spins or orbitals brings, so the crystal may be unstable against one.", "Its volume ends 11% smaller and its cell's c ends 8% shorter than in the measured structure from which it began. The calculation leaves out thermal and zero-point expansion.", "The strongest bonds, judged by their lengths, form separate CH₆N₃ and PF₆ groups, and the shortest contact between those is H–F at 2.11 Å. Between atoms other than H it is N–F at 2.98 Å.", "The NH₄F in the mixture lies 11 meV per atom below a measured form, which is in space group P6_3mc (COD 2107259).", "The relaxed crystal is itself among the listed phases, one from the Materials Project, and the Materials Project or the COD lists a sample in its space group.", "No moments survive from a start with parallel spins.", "The band gap is indirect, from the zone-boundary point k = (0, 0.5, 1) to Γ. The least direct gap lies at Γ. Here k is in the reciprocal axes of the conventional cell."]}, "run_times": {"relaxation_and_ground_state": ["The learned potential PET-MAD, first guess at the structure, which DFT may not use (34 atoms): 15 s on 4 vCPUs (AMD EPYC).", "r²SCAN+rVV10 single point (34 atoms, 50 k-points, spin-polarised): 7 s on 16 vCPUs (AMD EPYC).", "r²SCAN+rVV10 single point (34 atoms, 3×3×3 k-mesh, spin-polarised): 15 s on 4 vCPUs (AMD EPYC).", "r²SCAN+rVV10 relaxation, 5 runs (34 atoms): from 7 s (50 k-points, 2 steps) to 16 s (50 k-points, 10 steps) on 16 vCPUs, summing to 47 s.", "r²SCAN+rVV10 single point with band energies, 2 runs (34 atoms, 50 k-points): 6 s (bands at 17 k-points) and 9 s (bands at 43 k-points) on 16 vCPUs (AMD EPYC).", "Together these used 20 vCPU-minutes."]}}